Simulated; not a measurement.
{"formula": "Y4CuGe8", "space_group": "Pmm2", "property": "electric field gradients and quadrupole couplings", "method": {"name": "r²SCAN", "program": "dft", "known_error": "In our tests on 74 crystals, 83 quadrupole couplings of various elements lay typically 10% from the measured ones, and within 25% four times in five, though small ones can be far off."}, "notes": ["The gradients are for atoms at rest. Vzz is the tensor's principal value of largest size. A coupling is the size of eQVzz/h, for the isotope's tabulated quadrupole moment Q (Stone, IAEA, INDC(NDS)-0833, 2021). A site's number counts its element's sites in the structure's order."], "caution": "Some of these results are doubtful; see the notes after them.", "values": {"sites": {"Y1": {"Vzz_1e21_V_per_m2": -3.17, "asymmetry": 0.51}, "Y2": {"Vzz_1e21_V_per_m2": -1.75, "asymmetry": 0.13}, "Y3": {"Vzz_1e21_V_per_m2": -1.79, "asymmetry": 0.02}, "Y4": {"Vzz_1e21_V_per_m2": -2.84, "asymmetry": 0.95}, "Cu": {"Vzz_1e21_V_per_m2": 0.78, "asymmetry": 0.14, "Vzz_axis": "along b", "isotope": "63Cu", "quadrupole_coupling_size_MHz": 4.15, "highest_NQR_line_MHz": 2.08}, "Ge1": {"Vzz_1e21_V_per_m2": -16.9, "asymmetry": 0.07, "isotope": "73Ge", "quadrupole_coupling_size_MHz": 80.1, "highest_NQR_line_MHz": 13.3}, "Ge2": {"Vzz_1e21_V_per_m2": -5.03, "asymmetry": 0.42, "isotope": "73Ge", "quadrupole_coupling_size_MHz": 23.8, "highest_NQR_line_MHz": 3.91}, "Ge3": {"Vzz_1e21_V_per_m2": -9.18, "asymmetry": 0.57, "isotope": "73Ge", "quadrupole_coupling_size_MHz": 43.5, "highest_NQR_line_MHz": 7.05}, "Ge4": {"Vzz_1e21_V_per_m2": -14.6, "asymmetry": 0.42, "isotope": "73Ge", "quadrupole_coupling_size_MHz": 69.3, "highest_NQR_line_MHz": 11.4}, "Ge5": {"Vzz_1e21_V_per_m2": -10.7, "asymmetry": 0.17, "isotope": "73Ge", "quadrupole_coupling_size_MHz": 50.7, "highest_NQR_line_MHz": 8.43}, "Ge6": {"Vzz_1e21_V_per_m2": -14.3, "asymmetry": 0.83, "isotope": "73Ge", "quadrupole_coupling_size_MHz": 67.6, "highest_NQR_line_MHz": 10.6}, "Ge7": {"Vzz_1e21_V_per_m2": -7.9, "asymmetry": 0.44, "isotope": "73Ge", "quadrupole_coupling_size_MHz": 37.5, "highest_NQR_line_MHz": 6.15}, "Ge8": {"Vzz_1e21_V_per_m2": -17.4, "asymmetry": 0.05, "isotope": "73Ge", "quadrupole_coupling_size_MHz": 82.3, "highest_NQR_line_MHz": 13.7}}}, "structure": {"cell": {"a": 3.926, "b": 4.036, "c": 16.796}, "sites": [["Y", "1a", 0, 0, 0], ["Y", "1b", 0, 0.5, 0.4909], ["Y", "1c", 0.5, 0, 0.2108], ["Y", "1d", 0.5, 0.5, 0.7036], ["Cu", "1a", 0, 0, 0.7775], ["Ge", "1a", 0, 0, 0.3549], ["Ge", "1a", 0, 0, 0.6378], ["Ge", "1b", 0, 0.5, 0.1545], ["Ge", "1b", 0, 0.5, 0.8618], ["Ge", "1c", 0.5, 0, 0.5465], ["Ge", "1c", 0.5, 0, 0.8613], ["Ge", "1d", 0.5, 0.5, 0.0605], ["Ge", "1d", 0.5, 0.5, 0.3473]], "relaxed_in": "r²SCAN", "starting_structure": "a calculated one from the Alexandria database"}, "ground_state": {"method": "r²SCAN", "program": "dft", "energy_above_hull_meV_per_atom": 26, "magnetic_order": "none"}, "notes_on_the_results": {"notes": ["At Cu, a coarser mesh of k-points changes the gradient by 12%.", "By Löwdin's projections, Cu's d orbitals hold 9.68 electrons, and dxy + dx²−y² − (dxz + dyz)/2 − dz² is +0.01, with z along the axis of Vzz. These counts move charge from anions to cations, so they compare only between sites with like neighbours, and to about 0.03 electron. A positive imbalance makes Vzz more positive, but uneven p orbitals, which aren't counted, often outweigh it.", "At Y1, Y2, Y3, Y4, Ge1, Ge2, Ge3, Ge4, Ge5, Ge6, Ge7 and Ge8, a coarser mesh of k-points may change the gradient by up to a quarter, or by 0.04 × 10²¹ V/m² where it is small.", "Where the asymmetry is near 1, Vzz's sign and axis say little."]}, "run_times": {"this_property": ["r²SCAN single point with electric field gradients, 2 runs (13 atoms): 19 s (324 k-points) and 31 s (702 k-points) on 16 vCPUs (AMD EPYC).", "r²SCAN single point (13 atoms, 324 k-points): 22 s on 16 vCPUs (AMD EPYC).", "Together these used 19 vCPU-minutes."]}}